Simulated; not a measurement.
{"formula": "Sr6Co2RuO12", "space_group": "C2/m", "property": "Mössbauer parameters", "of": {"nucleus": "99Ru"}, "method": {"name": "r²SCAN", "program": "dft", "known_error": "In our tests its isomer shifts missed 11 measured ones by 0.06 mm/s on average, of a range of 1.9."}, "notes": ["The parameters are for atoms at rest. Velocities are for the γ ray of 89.4 keV. They are calculated without the U, on the structure and in the magnetic order that r²SCAN+U gave. The coupling is eQVzz, for the excited level's tabulated quadrupole moment Q of +231 mb (Stone, IAEA, INDC(NDS)-0833, 2021).", "The hyperfine field rests on the calculated magnetic order, leaves out its orbital and dipolar parts, which can be as large, and isn't given as a value. In our tests on two oxides, with parallel spins, it was 0.9 and 2.9 times the measured one.", "The isomer shift is against Ru metal, from the density at the nucleus by a straight line that is fitted to the measured shifts of 11 sites. Four of those are complex ions, which we calculated in salts of our own choice. We haven't compared this nucleus's calculated couplings with measured ones.", "The gradients are those of the magnetic state, whose order, uneven filling of the orbitals or slight distortion can give a site a gradient or an asymmetry that the structure's symmetry forbids.", "The gradient at Ru depends on how its open d shell is filled, which spin–orbit coupling, left out here, can change. In our tests on four salts of Fe with nearly degenerate d orbitals, the splittings were mostly 1.6 to 3 times too large.", "The remaining notes are on the crystal's structure and ground state.", "r²SCAN+U can choose the wrong magnetic order, or give one to a crystal that really has none."], "caution": "The crystal's structure or ground state is in some doubt; see the notes after the results.", "structure": {"cell": {"a": 16.437, "b": 5.471, "c": 6.77, "beta": 113.83}, "sites": [["Sr", "4i", 0.1236, 0, 0.7184], ["Sr", "4i", 0.2181, 0, 0.2855], ["Sr", "4i", 0.4519, 0, 0.7101], ["Co", "4i", 0.3321, 0, 0.9996], ["Ru", "2a", 0, 0, 0], ["O", "4e", 0.25, 0.25, 0], ["O", "4i", 0.0537, 0, 0.3197], ["O", "4i", 0.2817, 0, 0.6879], ["O", "4i", 0.3853, 0, 0.3119], ["O", "8j", 0.0823, 0.2495, -0.0001]], "relaxed_in": "r²SCAN+U (U = 2.3 eV on Co)", "starting_structure": "a guess, made by putting other elements into another crystal's structure, and relaxing or resizing it with learned potentials"}, "values": {"sites": {"Ru": {"isomer_shift_mm_per_s": 0.04, "quadrupole_coupling_mm_per_s": 0.03, "Vzz_1e21_V_per_m2": 0.39, "asymmetry": 0.45, "Vzz_axis": "towards a neighbouring O", "contact_hyperfine_field_T": null}}}, "ground_state": {"method": "r²SCAN+U", "program": "dft", "energy_above_hull_meV_per_atom": 3, "magnetic_order": "ferromagnetic", "kind_of_order_is_decided_in_this_method": false}, "notes_on_the_results": {"notes": ["At Ru the calculation gives a contact hyperfine field of −41.5 T, counted as positive along the crystal's net spin moment.", "By Löwdin's projections, Ru's d orbitals hold 6.02 electrons, and dxy + dx²−y² − (dxz + dyz)/2 − dz² is −0.01, with z along the axis of Vzz. These counts move charge from anions to cations, so they compare only between sites with like neighbours, and to about 0.03 electron. A positive imbalance makes Vzz more positive, but uneven p orbitals, which aren't counted, often outweigh it.", "The remaining notes are on the crystal's structure and ground state.", "The magnetic order is undecided, since the lowest states are too close to rank with confidence.", "The electrons with a U may settle in several states, and this is the lowest that a search found in this cell.", "The crystal comes out as a metal with its U, which suits insulators: a U favours moments, and an order of charges or orbitals that would open a gap can be missed.", "The ground state leaves out spin–orbit coupling, which is strong on Ru, and can change or remove the moments, and with them the order and any gap."]}, "run_times": {"this_property": ["r²SCAN single point (21 atoms, 45 k-points, spin-polarised): 45 s on 16 vCPUs (AMD EPYC).", "r²SCAN single point, 2 runs (21 atoms, 330 k-points, spin-polarised): 6.2 to 7.8 min each on 32 vCPUs (AMD EPYC).", "r²SCAN single point, with its SCF unconverged, 2 runs (21 atoms, 330 k-points, spin-polarised): 7.2 to 10 min each on 16 vCPUs (AMD EPYC).", "r²SCAN single point with electric field gradients (21 atoms, 768 k-points, spin-polarised): 13 min on 16 vCPUs (AMD EPYC).", "r²SCAN single point with electric field gradients (21 atoms, 330 k-points, spin-polarised): 7.7 min on 32 vCPUs (AMD EPYC).", "r²SCAN single point with electric field gradients, with its SCF unconverged, 2 runs (21 atoms, 330 k-points, spin-polarised): 7.7 to 13 min each on 16 vCPUs (AMD EPYC).", "Together these used 26 vCPU-hours."]}}